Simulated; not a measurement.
{"formula": "MgSe2O5", "space_group": "Pbcn", "property": "elastic stiffness", "method": {"name": "r²SCAN, from the stresses under strains of about 1% with the atoms relaxed, at 0 K", "program": "dft", "known_error": "In our tests of r²SCAN on semiconductors and insulators without moments, the bulk modulus was typically 6% from the measured one (167 crystals), and the shear modulus 4%, mostly too high (57)."}, "notes": ["The constants are the independent ones, in Voigt's notation, with x along a and y in the plane of a and b.", "The first three moduli are a polycrystal's, as Hill's means of Reuss's and Voigt's bounds, and they give the sound speeds and the Debye temperature. The hydrostatic bulk modulus is a single crystal's, in the limit of zero pressure. The minimum conductivity is Cahill's estimate of what vibrations alone would carry in the same solid fully disordered, at high temperature, and isn't the crystal's.", "An elastically stable crystal can still have unstable vibrations.", "The remaining notes are on the crystal's structure and ground state.", "The gap in r²SCAN is typically 20 to 30% too narrow, by our tests."], "structure": {"cell": {"a": 6.825, "b": 10.39, "c": 6.044}, "sites": [["Mg", "4c", 0, 0.0601, 0.25], ["Se", "8d", 0.1329, 0.3456, 0.0304], ["O", "4c", 0, 0.4315, 0.25], ["O", "8d", 0.1576, 0.0679, 0.5477], ["O", "8d", 0.1912, 0.2086, 0.1572]], "relaxed_in": "r²SCAN", "starting_structure": "a calculated one from the Materials Project"}, "values": {"bulk_modulus_GPa": 63.9, "shear_modulus_GPa": 38.4, "young_modulus_GPa": 96.0, "poisson_ratio": 0.25, "elastically_stable": true, "elastic_constants_GPa": {"C11": 115, "C12": 37.6, "C13": 49.4, "C22": 135, "C23": 38.8, "C33": 82.3, "C44": 36.0, "C55": 55.6, "C66": 40.6}, "density_g_per_cm3": 4.06, "hydrostatic_bulk_modulus_GPa": 62.9, "bulk_modulus_bounds_GPa": [62.9, 64.8], "shear_modulus_bounds_GPa": [36.7, 40.2], "universal_anisotropy_index": 0.51, "bulk_over_shear_modulus": 1.66, "young_moduli_along_x_y_z_GPa": [83.8, 114, 56.9], "linear_compressibilities_along_x_y_z_per_TPa": [3.99, 4.06, 7.84], "longitudinal_sound_speed_km_per_s": 5.32, "transverse_sound_speed_km_per_s": 3.08, "mean_sound_speed_km_per_s": 3.41, "debye_temperature_K": 428, "minimum_lattice_thermal_conductivity_W_per_m_K": 1.1}, "ground_state": {"method": "r²SCAN", "program": "dft", "energy_above_hull_meV_per_atom": 0, "magnetic_order": "none"}, "run_times": {"this_property": ["r²SCAN relaxation in a fixed cell for the elastic constants, 7 runs (32 atoms, 48 k-points): from 17 s (2 steps) to 44 s (6 steps) on 16 vCPUs (AMD EPYC), summing to 4.0 min."]}}